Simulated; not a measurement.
{"formula": "AuGeP", "space_group": "C2", "property": "refractive index and optical absorption", "method": {"name": "r²SCAN by independent particles, moved to HSE06's gap, without excitons, local fields, phonons or spin–orbit coupling", "program": "dft", "known_error": "In our tests on 54 crystals with direct gaps over 1.2 eV, it missed the refractive index measured below the gap by 3% on average, while Abbe numbers were about a quarter too high, and absorption near the edge was often only half the measured."}, "notes": ["Local fields, which are strong in a molecule or a molecular ion, would lower the index most along its bonds, and can halve the birefringence.", "Coordinates of k are in the reciprocal axes of the conventional cell."], "caution": "Some of these results are doubtful; see the notes after them.", "structure": {"cell": {"a": 7.347, "b": 6.091, "c": 6.162, "beta": 119.51}, "sites": [["Au", "4c", 0.2456, 0, 0.2577], ["Ge", "4c", 0.1901, 0.381, 0.0845], ["P", "4c", 0.1723, 0.1295, 0.579]], "relaxed_in": "r²SCAN", "starting_structure": "a guess, made by putting other elements into another crystal's structure, and relaxing or resizing it with learned potentials"}, "values": {"refractive_index_at_long_wavelengths": 4.33, "electronic_permittivity": 18.7, "refractive_index_at_589_nm": 5.11, "refractive_index_at_589_nm_by_polarisation": {"at 44° from a": 4.55, "along b": 5.14, "at 15° from c": 5.63}, "birefringence_at_long_wavelengths": 1.048, "birefringence_at_589_nm": 1.084, "abbe_number": null, "onset_of_direct_absorption_at_1_per_μm_eV": 1.15, "onset_above_band_gap_eV": 0.51, "onset_of_direct_absorption_at_10_per_μm_eV": 1.29, "direct_absorption_at_589_nm_per_μm": 40, "efficiency_of_an_ideal_solar_cell_0.5_μm_thick_by_direct_absorption_percent": 13.8}, "ground_state": {"method": "r²SCAN", "program": "dft", "energy_above_hull_meV_per_atom": 35, "magnetic_order": "none"}, "notes_on_the_results": {"notes": ["Every transition is moved up by 0.20 eV, which makes the least direct gap 1.15 eV, as in HSE06. The band gap in HSE06 is 0.64 eV, and without phonons nothing is absorbed between the two.", "The transition across r²SCAN's least direct gap, at a point near k = (0.41, 0.47, −0.51), is allowed: its Kane energy 2|p|²/m is 2.16 eV, as a mean over polarisations.", "The polarisations' onsets lie close together: their spread, from where one reaches 1 per μm to where all do, is 0.07 eV.", "Up to 8 eV, the mean ε₂, smoothed, has a peak of 21 at 2.7 eV.", "Light of 589 nm lies above the direct gap, so the index there is the real part of a complex one, which we haven't tested and which can change fast with the wavelength. The mean index doesn't rise from 656 nm to 486, where it is 5.06 and 4.50, so it has no Abbe number.", "Sunlight (AM1.5G) offers 61.2 mA/cm² above the band gap of 0.64 eV, of which a film 500 nm thick on a mirror, with no reflection at its front, absorbs 42.3 by direct transitions. With only the radiative loss of a perfect absorber with that gap, a film's efficiency would be 13.8%. With so indirect a gap a real film also absorbs with a phonon's help, as silicon does, and could be far more efficient.", "Spin–orbit coupling, which is left out, narrows the least direct gap by 0.11 eV, and may move the onsets by as much.", "The onsets share the error of HSE06's gap. In our tests on 27 semiconductors to which it gave under 1 eV, HSE06 missed the measured gap by 0.2 eV on average.", "The remaining notes are on the crystal's structure and ground state.", "The crystal lies 35 meV per atom above another structure of this formula, one from our own calculations in space group Cc.", "In r²SCAN, a gap as narrow as this crystal's is often half the real one, or less."]}, "run_times": {"this_property": ["HSE06 single point with band energies (6 atoms, 147 k-points, bands at 10 k-points): 28 s on 16 vCPUs (AMD EPYC).", "r²SCAN single point with independent-particle optics, 2 runs (6 atoms, 300 k-points): 28 s (1 k-point for the optics, 10 empty bands) and 9.4 min (24 empty bands) on 4 vCPUs (AMD EPYC).", "Together these used 47 vCPU-minutes."]}}